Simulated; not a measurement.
{"material": "amorphous Zr₆₂Hf₃₈ oxynitride with 38% N", "nominal_atomic_percent": {"Hf": 14.18, "N": 23.82, "O": 38.87, "Zr": 23.13}, "how_its_cells_were_made": "The learned potential PET-MAD-S 1.6 cooled 6 melts of about 101 atoms (starting temperature 4300 to 4500 K) at 98 to 850 K/ps, with its pressure corrected to DFT's, to 45% of their starting temperature, and then to 300 K in a few ps. VASP, in r²SCAN+rVV10 without spin, then relaxed each glass's atoms and volume at 0 K. Springs kept the hot anions from pairing. So fast a quench leaves more disorder than a real glass has, and the composition may really crystallise or unmix.", "cells": 6, "density": {"method": "The volume that VASP's r²SCAN+rVV10 gave after the learned potential's quench.", "known_error": "It was 4% from the measured density (root mean square) in 45 oxide glasses and dense films.", "g_per_cm3": 7.19}, "thermal_conductivity": {"method": "Calculated by the harmonic theory of Allen and Feldman, in r²SCAN+rVV10 without spin, by our plane-wave PAW DFT code. That relaxed each cell's atoms again at its volume, to 0.003 eV/Å, and found its force constants by perturbation theory, at 500 eV and Γ. They were interpolated to 4×4×4 wavevectors, with the long-ranged forces of the Born charges. A mode's diffusivity sums its couplings to the others by the heat flux, and we gave that sum's delta function a Gaussian's standard deviation of 1.1 to 1.2 meV, which is four spacings of the lower half of the modes. The modes have Bose–Einstein statistics, and the structure is frozen at every temperature. Anharmonicity, the long free paths of sound waves, any electrons' heat and a film's interfaces are left out.", "known_error": "It usually reads low, and it failed its check on films. For about 55 bulk oxide glasses at room temperature, it gave a median 0.8 of the measured value, and 0.65 to 1.1 for eight in ten. About a quarter of those were measured as diffusivities, which we multiplied by our own heat capacities. For 19 oxide and nitride films the median was 0.8 too, but that range was 0.5 to 1.6, and it predicted the changes between one laboratory's films no better than assuming none. In–Zn and In–Ga–Zn oxides read 0.45 to 0.75, and no oxide of Hf or Zr could be checked. Other temperatures are nearly unchecked, and the cold values can be much lower still, as Si₃N₄'s was at 100 K.", "numerical_tests": "In tests on three to fourteen oxide cells each, other k-points, a higher cutoff or HSE06 moved the value at 300 K by under 2%. Twice the atoms moved Al₂O₃'s by 2%, and SiO₂'s by −1 ± 8%. VASP's force constants, with our own sum, agreed within 3% in two cells.", "cautions": ["Some of these results are doubtful; see the notes after them."], "at_300_k_w_per_m_k": 0.902, "its_standard_error_over_the_cells": 0.01, "by_cell_at_300_k_w_per_m_k": {"1": 0.891, "2": 0.878, "3": 0.936, "4": 0.947, "5": 0.894, "6": 0.865}, "thermal_diffusivity_at_300_k_mm2_per_s": 0.371, "by_temperature_w_per_m_k": {"100 K": 0.437, "150 K": 0.612, "200 K": 0.743, "250 K": 0.836, "300 K": 0.902, "400 K": 0.984, "500 K": 1.03, "600 K": 1.06}, "notes_on_the_results": {"cautions": ["In cells 4 and 5, some interpolated modes away from Γ are imaginary, and are left out."]}}, "minimum_thermal_conductivity": {"method": "Cahill and Pohl's formula, for comparison, with the speeds of sound from Voigt's averages of VASP's r²SCAN+rVV10 elastic constants. For those a learned potential proposed how the ions follow a strain.", "known_error": "For about 75 oxides and nitrides, the value at 300 K was a median 1.0 times the measured one, and 0.7 to 1.6 for eight in ten. Such cells' Young's moduli average about a fifth under the measured ones, so the speeds are probably a tenth low.", "longitudinal_and_transverse_speeds_km_per_s": [5.5, 2.85], "at_300_k_w_per_m_k": 0.99, "at_high_temperature_w_per_m_k": 1.1}, "thermodynamics": {"method": "Our harmonic sums over the same r²SCAN+rVV10 modes of our DFT code, at constant volume.", "known_error": "They weren't checked against measurements. They leave out anharmonicity, expansion, the glass transition and the configurational entropy.", "heat_capacity_j_per_g_k": {"100 K": 0.138, "150 K": 0.21, "200 K": 0.266, "250 K": 0.308, "300 K": 0.338, "400 K": 0.377, "500 K": 0.398, "600 K": 0.411}, "vibrational_entropy_at_300_k_j_per_k_and_mole_of_atoms": 19.7, "zero_point_energy_mev_per_atom": 67.7}, "vibrations": {"method": "Our sums over the same harmonic r²SCAN+rVV10 modes and Allen–Feldman diffusivities of our DFT code, with the cells pooled. A participation ratio is 1 where all atoms share a mode's energy equally.", "known_error": "They weren't checked against measurements. In four cells of various glasses, VASP's wavenumbers agreed within about 5 cm⁻¹ (root mean square). So small a cell describes the lowest band poorly, and overstates a localised mode's participation ratio.", "columns": ["per cent of the modes", "their mean diffusivity in mm²/s", "per cent of the conductivity at 300 K", "their mean participation ratio at Γ", "per cent of the infrared intensity at Γ, by the Born charges of every cell"], "by_wavenumber_per_cm": {"0 to 50": [1.4, 1.058, 5.1, 0.15, 0.2], "50 to 100": [6.9, 0.53, 12.8, 0.22, 0.8], "100 to 150": [10.2, 0.427, 14.9, 0.28, 1.8], "150 to 200": [9.1, 0.409, 12.5, 0.33, 3.2], "200 to 250": [8.6, 0.352, 9.8, 0.36, 5.6], "250 to 300": [7.8, 0.308, 7.4, 0.37, 11.1], "300 to 350": [7.2, 0.301, 6.3, 0.37, 15.5], "350 to 400": [7.0, 0.328, 6.2, 0.34, 16.7], "400 to 450": [7.4, 0.344, 6.4, 0.34, 13.2], "450 to 500": [7.1, 0.321, 5.4, 0.33, 9.2], "500 to 550": [6.7, 0.303, 4.4, 0.31, 8.1], "550 to 600": [5.5, 0.288, 3.1, 0.28, 5.6], "600 to 650": [3.6, 0.283, 1.8, 0.27, 2.3], "650 to 700": [3.6, 0.307, 1.8, 0.29, 2.1], "700 to 750": [3.6, 0.254, 1.3, 0.22, 1.9], "750 to 800": [2.6, 0.184, 0.6, 0.14, 1.3], "800 to 850": [1.4, 0.091, 0.1, 0.06, 1.0], "850 to 900": [0.4, 0.033, 0.0, 0.03, 0.3]}}, "dielectric_response": {"method": "Perturbation theory in r²SCAN+rVV10 by our DFT code, on a shifted 2×2×2 mesh, with the ions' part from the harmonic modes at Γ. One soft mode can dominate that part in a cell, so these are medians over every cell.", "known_error": "These weren't themselves checked against measurements. In 356 oxide cells both constants were a median 2% above those of a method in VASP, whose static constant erred by about 25% against measured oxides. That one was 1.6 to 1.8 times too high for five of nine films with much La or Zr, and only 0.4 to 0.6 of the four highest measured constants, those of Nb₂O₅, SrTa₂O₆, LaLuO₃ and a bismuth borate.", "electronic_dielectric_constant": 5.89, "static_dielectric_constant": 30.0, "mean_born_charges_e": {"Hf": 4.93, "N": -3.35, "O": -2.76, "Zr": 5.09}}, "notes_on_the_results": {"remarks": ["3 of the 6 melts showed Bragg peaks at first, and ended amorphous only when cooled again, faster."]}, "run_times": ["r²SCAN+rVV10 relaxation, perturbation theory with a field and Allen–Feldman sums in our DFT code, 6 runs (99 to 102 atoms): 555 to 808 s each on 16 vCPUs (AMD EPYC)."]}